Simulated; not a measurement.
{"formula": "Sr3FeRhO6", "space_group": "R-3c", "property": "refractive index and optical absorption", "method": {"name": "r²SCAN+U by independent particles, moved to HSE06's gap, without excitons, local fields, phonons or spin–orbit coupling", "program": "dft", "known_error": "We have no test on magnets, and in our tests on 54 other crystals with direct gaps over 1.2 eV, it missed the refractive index measured below the gap by 3% on average."}, "notes": ["In a magnet one shift for all transitions is crude, and those within an ion's own shell, which colour many such crystals, are missing.", "The onsets share the error of HSE06's gap. In our tests on 44 magnetic insulators of 3d metals, HSE06 missed the measured gap, mostly an edge of absorption, by 0.7 eV on average, and was usually too wide.", "The remaining notes are on the crystal's structure and ground state.", "In our tests on oxides, the gap in r²SCAN with a U missed measured ones by 0.5 eV on average, and was about as often too wide as too narrow.", "r²SCAN+U can choose the wrong magnetic order, or give one to a crystal that really has none."], "caution": "The crystal's structure or ground state is in some doubt; see the notes after the results.", "structure": {"cell": {"a": 9.599, "c": 10.982}, "sites": [["Sr", "18e", 0.3702, 0, 0.25], ["Fe", "6a", 0, 0, 0.25], ["Rh", "6b", 0, 0, 0], ["O", "36f", 0.0198, 0.1704, 0.3786]], "relaxed_in": "r²SCAN+U (U = 2.5 eV on Fe)", "starting_structure": "a guess, made by putting other elements into another crystal's structure, and relaxing or resizing it with learned potentials"}, "values": {"refractive_index_at_long_wavelengths": 2.14, "electronic_permittivity": 4.58, "refractive_index_at_589_nm": 2.24, "refractive_index_at_589_nm_by_polarisation": {"across c": 2.11, "along c": 2.47}, "birefringence_at_long_wavelengths": 0.249, "birefringence_at_589_nm": 0.361, "abbe_number": null, "onset_of_direct_absorption_at_1_per_μm_eV": 2.81, "onset_above_band_gap_eV": 0.08, "onset_of_direct_absorption_at_10_per_μm_eV": 3.06, "direct_absorption_at_589_nm_per_μm": 0, "efficiency_of_an_ideal_solar_cell_0.5_μm_thick_by_direct_absorption_percent": 6.8}, "ground_state": {"method": "r²SCAN+U", "program": "dft", "energy_above_hull_meV_per_atom": 0, "magnetic_order": "ferromagnetic", "kind_of_order_is_decided_in_this_method": false}, "notes_on_the_results": {"notes": ["Every transition is moved up by 1.13 eV, which makes the least direct gap 2.73 eV, as in HSE06. That is also its band gap.", "The transition across r²SCAN+U's least direct gap, at Γ, is forbidden or nearly so: its Kane energy 2|p|²/m is under 0.01 eV. The first transition at that point whose mean Kane energy is 1 eV or more lies 2.87 eV higher.", "Some polarisation reaches 1 per μm at 2.79 eV, and at 3.20 eV all of them do, a spread of 0.41 eV. By axis, it is first reached at 3.20 eV across c and 2.79 eV along c.", "Up to 10 eV, the mean ε₂, smoothed by 0.1 eV, has peaks of 2.3 at 3.2 eV, 1.1 at 4.0 eV, 6.6 at 6.1 eV and 5.6 at 7.3 eV.", "The mean index rises by 0.1109 from 656 to 486 nm, for an Abbe number of 11.2, which doesn't count, since the crystal absorbs at or near those wavelengths.", "Sunlight (AM1.5G) offers 3.7 mA/cm² above the band gap of 2.73 eV, of which a film 500 nm thick on a mirror, with no reflection at its front, absorbs 3.0. With only the radiative loss of a perfect absorber with that gap, a film's efficiency would be 6.8%.", "The remaining notes are on the crystal's structure and ground state.", "The magnetic order is undecided, since the lowest states are too close to rank with confidence.", "The gap depends on the order: in r²SCAN+U and on the same k-points, another state, with opposed spins and no net moment, has a gap that is 0.13 eV wider."]}, "run_times": {"this_property": ["HSE06 single point with band energies (22 atoms, 32 k-points, bands at 1 k-point, spin-polarised): 45 s on 16 vCPUs (AMD EPYC).", "r²SCAN+U single point with independent-particle optics (22 atoms, 128 k-points, 218 bands, k·p interpolation between the k-points, spin-polarised): 58 s on 16 vCPUs (AMD EPYC).", "r²SCAN+U single point with independent-particle optics (22 atoms, 128 k-points, 1 k-point for the optics, 82 empty bands, spin-polarised): 32 s on 16 vCPUs (AMD EPYC).", "Together these used 36 vCPU-minutes."]}}